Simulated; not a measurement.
{"step": "chd* → cyclo[CH2CHCHCHCHCH]* + H*", "covered_by": "hfac*, 2 in the cell, or 1.3 a nm²", "abbreviations": {"chd": "1,3-cyclohexadiene, C6H8", "hfac": "hexafluoroacetylacetonate, C5HO2F6"}, "face": "Rh(111)", "about": "Part of a network of reactions for the thermal atomic layer deposition of Rh on itself. The slab was cut from the crystal at rev-vdW-DF2's lattice (a = 3.811 Å), and is 6.6 Å thick, with its lowest 50% of atoms held. In rev-vdW-DF2's tests of this slab with Cl, CO and an adatom, a finer k-mesh than the energies' moved an energy of adsorption by up to 0.01 eV (0.6%), a wider cell (where the site was the same) by 0.04 eV (2.1%), and more held layers by 0.06 eV (3.0%), where the percentages are of those energies' mean size. The clean slab has no moment in rev-vdW-DF2, but r²SCAN+rVV10 has a magnetic state that is 3 meV an atom lower, which isn't used.", "method": "Plane-wave PAW DFT in our DFT code. rev-vdW-DF2 made the structures and vibrations, from starts that learned potentials proposed, and r²SCAN+rVV10, optB88-vdW and RPBE are single points on those structures. optB88-vdW is close kin to rev-vdW-DF2, so their agreement shows little. RPBE has no dispersion, so it binds large fragments too weakly, to the slab and to each other. A star marks what is adsorbed. Energies are electronic, with no zero-point energy unless they say so. PET-MAD ran with D3 dispersion. The slab is Rh100, with its lowest 50 atoms held, in a cell of 1.57 nm² by 25 Å, with a dipole correction. Its k-mesh is 2×2 shifted for structures and 3×3 for energies, which are extrapolated from a Gaussian smearing of 0.2 eV. Each energy had a search for lower electronic states. rev-vdW-DF2's also tested for a magnet, and the other methods have spin only where it found one. In a bond or a structure the slab's atoms are marked (s) and the layer's (l), and z is from the slab's highest atom under the layer alone. Atoms count as bonded within 1.22 times the sum of their covalent radii plus 0.1 Å, and hollows of different stacking aren't told apart. Wavenumbers are with the slab held still, so by the reduced mass the stretch of a bond to one of its atoms is too low, by up to about half where that atom is much the lighter. The layer is held still too, so the stretch of a heavy atom's bond to one of its light atoms can be several times too low. The layer's copies are spectators, and whatever the equation names is added to them. Every structure has that same count, which stay whole on the slab but are arranged anew, and its energy is taken against the layer alone, as its own search arranged it, which needn't be the lowest way. What is added can squeeze the spectators into the rest of a small cell, which can cost more than on a wide face at this coverage. Only a metal atom that is added, bare or in a complex, may bond to spectators, and not if one of its ligands is their like. Any other bond to one counts as another species, and so as another step. Whether such a layer would form, or last at a process's temperature, isn't tested here. Each reactant and product is at its lowest found, in a cell of its own with the whole layer.", "the_layer_alone_in_rev-vdW-DF2": {"copies_by_their_bonds": {"C to 1 Rh (×3); O to 1 Rh; O to 2 Rh": 2}}, "search": "The learned potential PET-MAD began 18 scans and 40 guesses with the bonds half made, tried tops in 80 further arrangements of the spectators, and refined the lowest. DFT tried 3 of its lowest paths, and a lower one may exist. Moves between sites, of the spectators too, are taken to be faster than the step.", "known_errors": ["Against 15 barriers of small molecules on Ru, Rh, Ir and NiAl, derived from measurements (three are those of functionals that match molecular beams, one of them RPBE), the mean absolute error was 0.41 eV (46% of the mean size) in rev-vdW-DF2, 0.50 (55%) in r²SCAN+rVV10, 0.35 (39%) in optB88-vdW and 0.16 (18%) in RPBE. On average rev-vdW-DF2 put the 7 from the gas 0.56 eV (77%) too low, the 5 splittings on the surface 0.29 eV (31%) too low and the 3 recombinations 0.28 eV (22%) too high. In rev-vdW-DF2, 29 differences between them of over 0.2 eV (0.87 on average) were 58% off, and 86% had the right sign. So rev-vdW-DF2 missed our pass mark (0.2 eV and 25%, with differences under 50% off and 85% right in sign). RPBE met it. Trends between faces are barely tested. No measured case had a halogen, a precursor or a large ligand, or was on Mo or a silicide.", "That check is of clean faces. Among spectators only two values were checked, water's binding among O on Ru and CO's barrier to burning among O on Rh (with 0.44 of a layer, against the measured 0.5), and the mean absolute error was 0.18 eV (20% of the mean size) in rev-vdW-DF2, 0.33 (37%) in r²SCAN+rVV10, 0.18 (21%) in optB88-vdW and 0.27 (30%) in RPBE. These are too few for a pass.", "A lower arrangement may exist. A fragment that is no step's reactant has seldom had such a start.", "Of 161 random states and tops on covered faces, a search twice as long from another seed found one lower by over 0.1 eV for 29 (18%), by 1.12 eV at most, and only a higher one for 25. It found one for 1 of the 2 that had none.", "In 14 random cases with no spin in the narrower cells, VASP's r²SCAN+rVV10 gave the saddles' heights over their two ends within 0.008 eV of this program's on average (1.0% of their mean size), and 0.04 eV at worst."], "outcome": "The top is a saddle that was converged on DFT's forces, with a negative curvature along its mode. DFT relaxations from its two sides gave the structures before and after it. Those could stop at 0.05 eV/Å, so either may be a shelf and no true minimum.", "top_above_the_reactants_eV": {"covered": {"rev-vdW-DF2": 0.25, "r²SCAN+rVV10": 0.22, "optB88-vdW": 0.34, "RPBE": 0.3, "range": "0.12 eV, 43% of their mean size (0.12 eV without RPBE)"}, "clean": {"rev-vdW-DF2": 0.29, "r²SCAN+rVV10": 0.28, "optB88-vdW": 0.32, "RPBE": 0.31}}, "top_above_the_free_molecule_eV": {"covered": {"rev-vdW-DF2": -2.38, "r²SCAN+rVV10": -2.81, "optB88-vdW": -2.27, "RPBE": -0.44, "range": "2.37 eV, 120% of their mean size (0.54 eV without RPBE)", "signs": "agree"}, "clean": {"rev-vdW-DF2": -2.11, "r²SCAN+rVV10": -2.53, "optB88-vdW": -1.98, "RPBE": -0.39}}, "rise_of_the_top_from_the_clean_face_eV": {"rev-vdW-DF2": -0.27, "r²SCAN+rVV10": -0.28, "optB88-vdW": -0.28, "RPBE": -0.05, "range": "0.23 eV, 105% of their mean size (0.01 eV without RPBE)", "signs": "agree"}, "rates": {"about": "By transition-state theory, at kT/h over the highest in free energy of the top and the two sides, with no tunnelling, diffusion or count of equivalent paths. Where two fragments meet, a constant is per site, and is to be multiplied by both coverages. The adsorbate's atoms vibrate harmonically on a rigid slab, with imaginary modes and those under 50 cm⁻¹ raised to that, which understates the entropy of what is loosely bound. They leave out the layer's own vibrations and the entropy of its arrangements. The products apart have no energy here, so no rise to them is counted.", "°C": [200, 300, 400], "forward": {"rev-vdW-DF2_zero_point_change_to_the_top_eV": -0.11, "rev-vdW-DF2_prefactor_over_the_top_at_300_°C_per_s": "1.0e+13", "log10_rate_constant_per_s": {"rev-vdW-DF2": [11.4, 11.8, 12.0], "r²SCAN+rVV10": [11.7, 12.0, 12.2], "optB88-vdW": [10.4, 10.9, 11.3], "RPBE": [10.8, 11.3, 11.6], "range": [1.3, 1.1, 0.9], "range_without_RPBE": [1.3, 1.1, 0.9]}}, "from_the_gas": {"about": "Of an ideal gas that is trapped at every collision, and then either leaves or takes this step, on 15 sites a nm². It assumes a free way to where the path begins, which may be a ready hole in the layer, so the real chance may be orders of magnitude lower.", "collisions_per_site_and_s_at_10_Pa": [9000.0, 8200.0, 7600.0], "log10_chance_per_collision_if_the_way_in_is_free": {"rev-vdW-DF2": [0.0, 0.0, 0.0], "r²SCAN+rVV10": [0.0, 0.0, 0.0], "optB88-vdW": [0.0, 0.0, 0.0], "RPBE": [-0.2, -0.8, -1.3], "range": [0.2, 0.8, 1.3], "range_without_RPBE": [0.0, 0.0, 0.0]}}}, "in_rev-vdW-DF2": {"apart": {"chd*": "C to 1 Rh (×4); H to 1 Rh", "H*": "H to 3 Rh"}, "along_the_path": {"before": {"eV_against_the_top_on_the_structures_mesh": -0.21, "parting_C10–H12_Å": 1.15, "bonded": "C to 1 Rh (×4); H to 1 Rh"}, "top": {"eV_against_the_top_on_the_structures_mesh": 0.0, "parting_C10–H12_Å": 1.47, "bonded": "C to 1 Rh (×5); H to 1 Rh"}, "after": {"eV_against_the_top_on_the_structures_mesh": -0.67, "parting_C10–H12_Å": 2.45, "bonded": "C to 1 Rh (×5); H to 3 Rh"}}, "at_the_top": {"bonds_to_the_slab_Å": {"C1–Rh(s)": [2.15], "C3–Rh(s)": [2.24], "C5–Rh(s)": [2.15], "C10–Rh(s)": [2.26], "H12–Rh(s)": [1.63], "C13–Rh(s)": [2.23]}, "own_bonds_Å": {"C1–C3": 1.46, "C3–C5": 1.43, "C5–C7": 1.51, "C7–C10": 1.52, "C1–C13": 1.43, "C10–C13": 1.49}, "bader_charge_e": 0.09, "bader_charges_e": {"C1": -0.07, "C3": -0.1, "C5": -0.07, "C7": 0.06, "C10": -0.08, "C13": -0.08}, "work_function_eV": {"the_layer_alone": 5.93, "with_it": 5.33}, "wavenumbers_cm-1": "833i 99 104 123 218 309 336 399 445 495 520 553 586 797 803 816 841 876 894 930 955 981 1063 1108 1130 1139 1175 1251 1299 1333 1361 1383 1397 1422 1872 2855 2936 2946 2999 3042 3056 3068", "to_the_nearest_spectators_Å": ["H9–F(l) 2.43", "H2–F(l) 2.49"], "structure_Å": "C1 0.00 0.00 1.97; H2 1.00 -0.21 2.35; C3 -0.43 1.40 1.92; H4 0.33 2.16 2.13; C5 -1.81 1.73 2.07; H6 -2.04 2.75 2.38; C7 -2.75 0.67 2.60; H8 -2.65 0.68 3.71; H9 -3.80 0.93 2.39; C10 -2.43 -0.73 2.10; H11 -2.88 -1.49 2.76; H12 -3.50 -1.24 1.24; C13 -0.98 -1.05 1.95; H14 -0.66 -2.04 2.27; Rh(s) -0.10 -0.67 -0.07; Rh(s) -1.44 1.71 -0.05; Rh(s) -2.80 -0.67 -0.13; F(l) -4.92 2.97 3.10; F(l) 2.01 -2.48 2.59"}}, "notes": ["Some of the clean face's values are from a cell of another width.", "On the clean face, the saddle's mode hardly changes the reacting C–H distance, so it's mainly another motion, such as a turn, a slide or an approach to the slab."], "doubts": ["The barrier to getting through the layer from the gas has no estimate here, and may be what limits this step."], "run_times": ["a search for a fragment's layers with the learned potential PET-MAD (184 atoms): 4,902 s on 16 vCPUs (AMD EPYC).", "anneals by molecular dynamics, and relaxations with a learned potential, and not DFT (128 atoms): 99 s on one shared H100.", "relaxations with a learned potential, and not DFT (128 atoms): 2 s on one shared H100.", "rev-vdW-DF2 relaxation of a slab in our DFT code, 4 runs (128 atoms): 282 to 428 s each on 16 vCPUs (AMD EPYC).", "rev-vdW-DF2 single point on a slab in our DFT code, with a search for lower electronic states, 4 runs (128 to 142 atoms): 104 to 2,424 s each on 16 vCPUs (AMD EPYC, Intel Xeon).", "a search for a fragment's poses with the learned potential PET-MAD (114 atoms): 579 s on 16 vCPUs (AMD EPYC).", "a search for a step's saddles with the learned potential PET-MAD, 2 runs (114 to 142 atoms): 779 to 1,467 s each on 16 vCPUs (AMD EPYC, Intel Xeon).", "a search for a fragment's poses among spectators with the learned potential PET-MAD (142 atoms): 623 s on 16 vCPUs (AMD EPYC).", "rev-vdW-DF2 search for a saddle and its ends in our DFT code, with the learned potential PET-MAD choosing the steps (142 atoms): 2,176 s on 16 vCPUs (Intel Xeon).", "r²SCAN+rVV10 single point on a slab in our DFT code, with a search for lower electronic states, 2 runs (128 to 142 atoms): 702 to 762 s each on 16 vCPUs (Intel Xeon).", "optB88-vdW single point on a slab in our DFT code, with a search for lower electronic states, 2 runs (128 to 142 atoms): 270 to 548 s each on 16 vCPUs (Intel Xeon).", "RPBE single point on a slab in our DFT code, with a search for lower electronic states, 2 runs (128 to 142 atoms): 91 to 104 s each on 16 vCPUs (AMD EPYC).", "rev-vdW-DF2 force constants of an adsorbate by finite differences in our DFT code, 3 runs (142 atoms): 893 to 2,304 s each on 16 vCPUs (AMD EPYC, Intel Xeon)."]}